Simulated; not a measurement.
{"formula": "FeCo3", "space_group": "P4/mmm", "property": "pair of antisites", "of": {"defect": "Co and Fe on each other's sites", "charge": 0}, "method": {"name": "r²SCAN supercell, relaxed in a fixed cell", "program": "dft", "known_error": "It wasn't checked against measurement; in our tests larger cells changed it by up to 0.52 eV, and may change it by more where the two atoms aren't neighbours or leave their sites."}, "notes": ["Two nearby atoms of unlike elements, from among Co and Fe, were exchanged in a ferromagnetic supercell of 96 atoms that repeats every 10.2 Å, and all atoms were relaxed in the fixed cell.", "An element's sites are numbered in the order in which the structure lists them.", "The remaining notes are on the crystal's structure and ground state.", "r²SCAN puts the magnetic metals Cr, Fe and Co too low in energy beside many of their compounds, so one that has been made can seem unstable, most of all where that element is among its competing phases.", "r²SCAN can give a metal moments that are too large, or that the real one lacks, and can choose the wrong order."], "values": {"energy_to_exchange_two_nearby_atoms_eV": 0.08}, "structure": {"cell": {"a": 2.817, "c": 11.271}, "sites": [["Fe", "2g", 0, 0, 0.1269], ["Co", "1c", 0.5, 0.5, 0], ["Co", "1d", 0.5, 0.5, 0.5], ["Co", "2g", 0, 0, 0.3781], ["Co", "2h", 0.5, 0.5, 0.2515]], "relaxed_in": "r²SCAN", "starting_structure": "a calculated one from the Alexandria database"}, "ground_state": {"method": "r²SCAN", "program": "dft", "energy_above_hull_meV_per_atom": 1, "magnetic_order": "ferromagnetic"}, "notes_on_the_results": {"notes": ["The cheapest pair is Co2–Fe (4.65 Å), whose exchange takes 0.08 eV.", "The mean distance to the atoms that were nearest to each site goes from 2.42 to 2.42 Å with Fe on Co2's site (8 Co) and from 2.44 to 2.44 Å with Co on Fe's site (8 Co).", "The exchanged atoms' moments: Fe +3.0 μB, against +3.0 on its own site; Co +2.1 μB, against +2.1 on its own site. Each is counted in a sphere whose size follows the atom's shortest bond, so part of a change can come from that.", "A learned potential (PET-OMat) finds the crystal itself ready to distort, which may be its own error, so DFT started from the undistorted crystal. Other minima weren't looked for, and one may be lower. Also relaxed: Co3–Fe (2.83 Å), 0.09 eV higher; Co4–Fe (2.44 Å), 0.31 eV higher; Co1–Fe (2.45 Å), 0.59 eV higher. Part of that comparison is only on the relaxation's coarser k-points."]}, "run_times": {"this_property": ["The learned potential PET-OMat, relaxations of a supercell with an antisite pair (96 atoms, 4 defect positions): 61 s on 16 vCPUs (AMD EPYC).", "r²SCAN relaxation in a fixed cell, 5 runs (96 atoms, 18 k-points, spin-polarised, 4 steps): 7.7 to 9.9 min each on 16 vCPUs (Intel Xeon), summing to 45 min.", "r²SCAN single point, 9 runs (spin-polarised): from 43 s (8 atoms, 1,728 k-points) to 62 min (96 atoms, 18 k-points) on 16 vCPUs (Intel Xeon), summing to 2.1 h.", "r²SCAN single point (8 atoms, 216 k-points, spin-polarised): 20 s on 4 vCPUs (Intel Xeon).", "r²SCAN single point, 2 runs (96 atoms, 144 k-points, spin-polarised): 22 to 29 min each on 32 vCPUs (Intel Xeon).", "Together these used 73 vCPU-hours.", "Its runs, timed or not, include those on the perfect crystal."]}}